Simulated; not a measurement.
{"material": "amorphous Sn₆₃Ga₃₂Zn₅ oxide", "family": "amorphous oxide semiconductors", "design": {"base": "Sn", "second": "Zn", "second_percent": 5, "third": "Ga", "third_percent": 32, "fourth": null, "fourth_percent": 0}, "nominal_atomic_percent": {"Ga": 11.47, "O": 64.16, "Sn": 22.58, "Zn": 1.79}, "method": "One cell of this glass, which learned potentials quenched from the melt and DFT then relaxed. One cell's values scatter about the glass's. Springs kept the hot anions from pairing. So fast a quench leaves more disorder than a real glass has, and the composition may really crystallise or unmix. VASP then calculated the cells in r²SCAN+rVV10 at one k-point, without spin. A cell counts as relaxed if no force is over 0.15 eV/Å. A learned potential proposes how the ions follow a strain or a field, and directions in which it slides are pinned. That can leave one cell's modulus a fifth too high. The moduli are Voigt's averages, an upper bound. Neighbours are counted within 1.32 times the cation's usual distance to its three nearest anions, and their means are over the cations. The mean bond length averages each kind of bond's median. The formation energy is from the elements' crystals and molecules, whose runs had their own cutoff and k-meshes, with no correction. The electrons' responses are plain r²SCAN's. The spectrum is of independent electrons on a finer mesh, with the empty bands raised by HSE06's shift. Tauc's line is fitted where α is 30,000 to 200,000 per cm, and no gap is given where it ends well below the cells' lowest transitions. The index is at 633 nm, from ε∞ in a finite field, with that spectrum's dispersion.", "check_against_measurements": {"summary": "Against measurements on dense films and bulk glasses of oxides and oxynitrides, this method's mean error, and its root-mean-square error in a change, were: density 1% low and 5% (45 cases); Young's modulus 18% low and 21% (29 cases); index 1% high and 3% (34 cases); dielectric constant κ 3% low and 37% (76 cases); Tauc gap 13% low and 23% (31 cases, and 1 with no value). Over amorphous materials of all sorts, they were 1% high and 2% for 50 bond lengths, and 1% high and 13% for 53 coordination numbers. No formation energy or thermal conductivity was compared.", "properties": {"density": {"bar": "met", "least_change_taken_as_resolved": "12%"}, "Young's modulus": {"bar": "missed, with an error in a change of 21% (23% among films), against a bar of 11% and 64% for predicting no change", "least_change_taken_as_resolved": "26%"}, "refractive index": {"bar": "missed, with an error in a change of 4.1% among films, against a bar of 3.5% and 19% for predicting no change", "least_change_taken_as_resolved": "7%"}, "dielectric constant κ": {"bar": "missed, with an error in a change of 37% (45% among films), against a bar of 15% and 90% for predicting no change", "least_change_taken_as_resolved": "57%"}, "mean bond length": {"bar": "missed, with an error in a change of 2.7% among films, against a bar of 2% and 22% for predicting no change", "least_change_taken_as_resolved": "4%"}, "mean coordination number": {"bar": "missed, with an error in a change of 13% (15% among films), against a bar of 10% and 69% for predicting no change", "least_change_taken_as_resolved": "17%"}}}, "atoms_in_the_cell": {"Ga": 12, "O": 66, "Sn": 23, "Zn": 2}, "density_g_per_cm3": 6.46, "youngs_modulus_gpa": 157.08, "mean_coordination": 5.595, "mean_bond_length_angstrom": 2.023, "formation_energy_ev_per_atom": -1.839, "bulk_modulus_gpa": 148.386, "shear_modulus_gpa": 59.339, "failures": [], "structure_from_the_learned_potential": {"cubic_cell_side_angstrom": 10.702, "positions_angstrom": {"Ga": [[1.0, 0.058, 1.574], [3.347, 9.53, 10.45], [4.184, 9.669, 5.995], [0.926, 4.174, 6.101], [8.285, 3.675, 9.792], [6.28, 5.6, 0.527], [8.763, 1.631, 6.444], [0.6, 2.617, 8.504], [6.663, 9.894, 3.755], [8.291, 1.056, 1.513], [9.29, 5.169, 1.641], [7.436, 6.702, 4.426]], "O": [[2.091, 2.64, 9.737], [1.747, 4.359, 2.752], [0.785, 2.883, 4.75], [8.164, 6.567, 2.748], [6.678, 1.684, 2.5], [6.233, 8.053, 4.126], [8.191, 0.429, 7.767], [0.105, 6.511, 10.169], [1.397, 1.869, 1.912], [8.291, 7.967, 0.481], [7.978, 10.296, 5.091], [7.382, 4.973, 5.078], [8.974, 4.006, 3.093], [10.293, 5.394, 5.531], [3.766, 8.15, 7.06], [10.269, 0.812, 5.703], [3.85, 3.134, 1.809], [4.258, 5.987, 4.081], [10.288, 8.426, 4.095], [2.708, 7.608, 2.381], [5.23, 3.429, 4.461], [5.535, 6.165, 6.795], [1.761, 7.142, 5.208], [7.577, 8.371, 8.598], [1.059, 10.597, 3.613], [5.522, 9.652, 2.157], [2.056, 10.054, 6.225], [0.234, 0.719, 8.398], [6.296, 4.357, 2.014], [1.99, 2.17, 7.164], [10.559, 3.837, 1.05], [3.675, 9.092, 4.235], [1.108, 7.546, 7.723], [0.855, 4.475, 7.974], [9.658, 3.192, 6.765], [5.38, 4.186, 10.277], [4.775, 2.988, 7.533], [4.379, 0.571, 7.001], [6.019, 9.179, 6.707], [2.636, 10.448, 9.018], [3.285, 1.753, 4.448], [8.394, 7.421, 5.815], [10.085, 9.135, 6.712], [5.658, 7.192, 1.288], [5.335, 0.212, 4.567], [9.62, 2.538, 9.353], [0.399, 8.916, 1.467], [7.585, 10.646, 0.049], [3.429, 5.649, 8.04], [7.377, 4.175, 8.19], [2.418, 7.94, 10.123], [2.715, 4.522, 5.596], [7.582, 2.486, 0.29], [2.854, 10.344, 1.342], [10.603, 6.424, 2.093], [5.078, 9.08, 9.828], [10.153, 9.2, 9.36], [7.266, 2.275, 5.494], [9.344, 1.44, 3.11], [9.396, 6.263, 7.871], [8.203, 5.298, 0.078], [5.945, 6.409, 9.428], [2.338, 5.387, 0.113], [4.687, 1.373, 10.241], [10.022, 0.611, 0.713], [8.307, 9.775, 2.629]], "Sn": [[8.023, 9.255, 6.818], [1.712, 6.053, 8.949], [5.512, 7.867, 8.139], [9.408, 8.065, 2.23], [9.76, 10.421, 4.141], [1.441, 7.116, 0.981], [3.509, 6.368, 6.021], [9.296, 0.401, 9.542], [5.353, 4.762, 8.316], [4.6, 7.677, 2.978], [1.602, 1.141, 5.438], [0.012, 2.967, 2.916], [3.422, 3.935, 3.741], [2.015, 3.524, 0.845], [3.529, 1.598, 8.604], [5.602, 2.613, 0.85], [10.579, 7.318, 5.99], [6.525, 9.002, 0.508], [1.036, 9.601, 7.988], [9.177, 7.418, 9.451], [8.598, 4.883, 6.693], [7.117, 3.424, 3.66], [5.212, 1.888, 5.747]], "Zn": [[3.845, 0.142, 3.058], [1.76, 8.606, 3.888]]}}, "structure_relaxed_by_dft": {"cubic_cell_side_angstrom": 10.691, "positions_angstrom": {"Ga": [[1.005, 0.052, 1.567], [3.345, 9.516, 10.432], [4.172, 9.663, 5.989], [0.926, 4.159, 6.102], [8.272, 3.671, 9.777], [6.273, 5.6, 0.531], [8.755, 1.622, 6.443], [0.594, 2.615, 8.495], [6.65, 9.908, 3.748], [8.284, 1.043, 1.516], [9.268, 5.158, 1.642], [7.406, 6.691, 4.429]], "O": [[2.094, 2.634, 9.726], [1.751, 4.373, 2.744], [0.787, 2.881, 4.733], [8.144, 6.554, 2.745], [6.664, 1.664, 2.512], [6.223, 8.06, 4.116], [8.178, 0.42, 7.765], [0.103, 6.492, 10.166], [1.408, 1.866, 1.92], [8.281, 7.964, 0.489], [7.972, 10.293, 5.09], [7.375, 4.957, 5.076], [8.961, 3.995, 3.1], [10.281, 5.386, 5.523], [3.753, 8.142, 7.07], [10.265, 0.811, 5.697], [3.855, 3.118, 1.814], [4.269, 5.986, 4.072], [10.266, 8.414, 4.091], [2.704, 7.596, 2.377], [5.225, 3.434, 4.464], [5.54, 6.164, 6.777], [1.76, 7.135, 5.201], [7.564, 8.357, 8.593], [1.059, 10.58, 3.606], [5.51, 9.661, 2.143], [2.066, 10.046, 6.215], [0.232, 0.712, 8.376], [6.296, 4.352, 2.018], [1.983, 2.183, 7.146], [10.546, 3.827, 1.038], [3.669, 9.084, 4.226], [1.104, 7.529, 7.711], [0.859, 4.479, 7.977], [9.659, 3.187, 6.77], [5.376, 4.176, 10.265], [4.762, 2.997, 7.52], [4.381, 0.575, 7.012], [6.013, 9.17, 6.685], [2.628, 10.441, 9.006], [3.279, 1.766, 4.444], [8.381, 7.416, 5.808], [10.081, 9.129, 6.691], [5.644, 7.195, 1.284], [5.321, 0.228, 4.572], [9.606, 2.527, 9.347], [0.395, 8.897, 1.457], [7.578, 10.637, 0.04], [3.429, 5.631, 8.03], [7.361, 4.164, 8.173], [2.415, 7.919, 10.111], [2.717, 4.523, 5.591], [7.578, 2.488, 0.307], [2.858, 10.338, 1.334], [10.589, 6.409, 2.102], [5.075, 9.075, 9.807], [10.136, 9.178, 9.342], [7.257, 2.265, 5.492], [9.344, 1.438, 3.109], [9.377, 6.255, 7.863], [8.195, 5.311, 0.062], [5.936, 6.407, 9.418], [2.341, 5.371, 0.118], [4.688, 1.366, 10.224], [10.026, 0.61, 0.71], [8.3, 9.773, 2.621]], "Sn": [[8.018, 9.241, 6.813], [1.718, 6.052, 8.949], [5.511, 7.864, 8.124], [9.394, 8.048, 2.232], [9.75, 10.409, 4.138], [1.434, 7.091, 0.988], [3.51, 6.367, 6.01], [9.289, 0.393, 9.532], [5.343, 4.763, 8.308], [4.593, 7.68, 2.97], [1.6, 1.14, 5.427], [0.014, 2.969, 2.905], [3.418, 3.936, 3.74], [2.023, 3.511, 0.847], [3.524, 1.602, 8.595], [5.598, 2.604, 0.852], [10.567, 7.306, 5.979], [6.518, 8.999, 0.502], [1.039, 9.583, 7.974], [9.16, 7.395, 9.452], [8.59, 4.874, 6.686], [7.108, 3.409, 3.659], [5.203, 1.896, 5.75]], "Zn": [[3.838, 0.169, 3.047], [1.75, 8.603, 3.886]]}}, "run_times": ["melt and quench on the learned potential PET-MAD-S 1.6 (with VASP's single points, to correct its pressure), 6 runs (98 to 103 atoms): 2,136 to 4,822 s each on 16 vCPUs (AMD EPYC, Intel Xeon).", "r²SCAN+rVV10 relaxation in VASP, 6 runs (98 to 103 atoms): 634 to 1,913 s each on 16 vCPUs (AMD EPYC, Intel Xeon).", "r²SCAN response to a field in VASP, 4 runs (98 to 103 atoms): 1,524 to 3,151 s each on 16 vCPUs (AMD EPYC, Intel Xeon).", "r²SCAN+rVV10 force constants in VASP, 4 runs (98 to 103 atoms): 1,439 to 2,501 s each on 16 vCPUs (AMD EPYC, Intel Xeon).", "r²SCAN+rVV10 elastic constants in VASP, 6 runs (98 to 103 atoms): 2,339 to 3,136 s each on 16 vCPUs (AMD EPYC, Intel Xeon).", "HSE06 levels in VASP, 4 runs (98 to 103 atoms): 217 to 456 s each on 16 vCPUs (AMD EPYC, Intel Xeon).", "r²SCAN optical spectrum in VASP, 4 runs (98 to 103 atoms): 1,304 to 2,587 s each on 16 vCPUs (AMD EPYC, Intel Xeon)."]}